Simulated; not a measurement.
{"formula": "Ho2Mn12P7", "space_group": "P-6", "property": "altermagnetism and spin splitting", "method": {"name": "r²SCAN", "program": "our DFT code", "known_error": "Its classing of a given order agreed with a second analysis for all 137 antiferromagnets in our tests, so it is as sure as the calculated order and structure."}, "notes": ["The class leaves out the moments of the 4f electrons that are held in the core, and so holds only while those have no order of their own.", "The remaining notes are on the crystal's structure and ground state.", "Ho is calculated as trivalent, with its 4f electrons held in the core, so their moment and levels are left out. Its PAW file is pslibrary's, regenerated with an added f projector that was set by agreement with VASP.", "r²SCAN can give a metal moments that are too large, or that the real one lacks, and can choose the wrong order.", "r²SCAN's large moments on Mn made several metals' volumes over 5% too large in our tests."], "caution": "The crystal's structure or ground state is in some doubt; see the notes after the results.", "structure": {"cell": {"a": 9.625, "c": 3.663}, "sites": [["Ho", "1a", 0, 0, 0], ["Ho", "1d", "1/3", "2/3", 0.5], ["Mn", "3j", 0.0987, 0.3821, 0], ["Mn", "3j", 0.3915, 0.2179, 0], ["Mn", "3k", 0.0514, 0.7648, 0.5], ["Mn", "3k", 0.5352, 0.1043, 0.5], ["P", "1e", "2/3", "1/3", 0], ["P", "3j", 0.0838, 0.6209, 0], ["P", "3k", 0.2478, 0.0444, 0.5]], "relaxed_in": "r²SCAN", "starting_structure": "a calculated one from the Materials Project"}, "values": {"is_altermagnet_without_4f_moments": false, "largest_spin_moment_within_a_sphere_without_4f_moments_μB": 3.72}, "ground_state": {"method": "r²SCAN", "program": "our DFT code", "energy_above_hull_meV_per_atom": 0, "magnetic_order_without_4f_moments": "antiferromagnetic"}, "notes_on_the_results": {"notes": ["In the calculated order, spins are parallel out to 2.65 Å, and opposed in 1/3 of the Mn1–Mn3 pairs at 2.67 Å and in all of the Mn1–Mn2 pairs at 2.68 Å. An element's sites are numbered as they come in the structure. The real crystal's pattern can be another.", "It isn't an altermagnet, since a translation takes one spin's atoms to the other's, which makes the two spins' bands the same at every k-point. None of the orders that were searched is one.", "The remaining notes are on the crystal's structure and ground state.", "A non-collinear magnetic order, of which none was calculated, is likely to be lower.", "In its magnetic order, a distortion strains the crystal by up to 0.3% and shifts atoms by up to 0.04 Å, which is averaged out in the structure that is given."]}}